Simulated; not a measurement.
{"formula": "BaCuTe2O7", "space_group": "Ama2", "property": "vacancy", "of": {"defect": "Te vacancy", "site": ["Te", "4b", 0.25, 0.4289, 0.2448], "charge": 0}, "method": {"name": "r²SCAN supercell, relaxed in a fixed cell", "program": "dft", "known_error": "In 25 pure metals the vacancy's energy was 0.3 eV from the measured one on average and up to 1.1 eV off, and five vacancies other than O's in compounds with a gap were 0.2 to 1.1 eV too low; no alloy or metallic compound was checked, and of magnetic compounds only two oxides, whose O vacancies were 0.3 and 0.9 eV too high."}, "notes": ["Those differ slightly, which adds to the error of any difference between the runs, and can by itself fail a check.", "It is in an antiferromagnetic supercell of 132 atoms that repeats every 11.0 Å.", "In the compound the chemical potential of Te is at most its element's, and wherever it is lower, the vacancy costs less by as much.", "Only the neutral defect was calculated, though in a crystal with a gap a charged one may cost less.", "An element's sites are numbered in the order in which the structure lists them.", "The values leave out spin–orbit coupling.", "The remaining notes are on the crystal's structure and ground state.", "r²SCAN can choose the wrong magnetic order, or give one to a crystal that really has none."], "caution": "Some of these results are doubtful; see the notes after them.", "values": {"formation_energy_with_its_atom_put_in_its_element_eV": 5.67, "the_same_with_no_atom_moved_eV": 8.51, "element_as": "trigonal Te (space group P3_121)", "change_of_net_moment_muB": 2.0}, "structure": {"cell": {"a": 5.492, "b": 15.6, "c": 7.226}, "sites": [["Ba", "4b", 0.25, 0.2094, 0], ["Cu", "4b", 0.25, 0.1317, 0.4908], ["Te", "4b", 0.25, 0.4224, 0.7407], ["Te", "4b", 0.25, 0.4289, 0.2448], ["O", "4a", 0, 0, 0.1331], ["O", "4b", 0.25, 0.3665, 0.4991], ["O", "4b", 0.25, 0.4811, 0.9738], ["O", "8c", 0.0023, 0.3435, 0.8109], ["O", "8c", 0.0073, 0.1449, 0.6879]], "relaxed_in": "r²SCAN", "starting_structure": "a measured one from the Crystallography Open Database"}, "ground_state": {"method": "r²SCAN", "program": "dft", "energy_above_hull_meV_per_atom": 0, "magnetic_order": "antiferromagnetic"}, "notes_on_the_results": {"notes": ["Of the sites that DFT relaxed, the cheapest is Te2.", "Relaxing moves the nearest atoms: 4 O by between 0.76 Å inwards and 0.16 Å outwards. That counts only the distance from the site, and the whole move is up to 1.73 Å. The distances that shorten by 0.4 Å or more, to under 3.6 Å, are 1 O–O from 2.83 to 1.24 Å, 1 Cu–O from 4.40 to 2.84 Å, 1 O–Te from 3.68 to 3.17 Å, 1 O–O from 2.87 to 2.45 Å, 1 O–O from 3.89 to 2.72 Å and 1 O–O from 4.27 to 3.59 Å.", "The crystal's gap in r²SCAN is 1.68 eV, and the vacancy leaves 4.0 empty states in it, about 1.0 eV above the valence band. Its filled levels lie up to about 0.2 eV above the valence band.", "Many real oxides, nitrides and halides trap a hole on one or two anions beside a cation's vacancy, and a functional without exact exchange tends to spread it. So such a vacancy's empty levels may lie much deeper in the gap, and nothing here shows that it is a shallow acceptor.", "A learned potential (PET-OMat) gave DFT its first guess. It also pushed the atoms around this vacancy to look for other minima, and the lowest that it reached in that way led DFT to a higher form. Seven further starting structures for DFT, on one of the sites, had a new bond or two between the vacancy's anions, or one anion moved into the empty site. One of the first kind gave the lowest form. Such a starting structure might lower another site too. Also relaxed: Te2 from a pushed guess, 0.02 eV higher (its largest move is O's 1.74 Å and its shortest new contact is O–O at 1.24 Å); Te2 from a starting structure with an anion in the empty site, 0.30 eV higher (its largest move is O's 2.35 Å and its shortest new contact is O–O at 1.26 Å); Te2 from a starting structure with bonded anions, 1.11 eV higher (its largest move is O's 1.43 Å, its shortest new contact is O–O at 1.30 Å and its highest filled level lies about 0.4 eV above the valence band); Te2 from a starting structure with an anion in the empty site, 1.37 eV higher; Te2 from a starting structure with an anion in the empty site, 1.53 eV higher; Te2 from its first guess, 1.59 eV higher; Te2 from a starting structure with bonded anions, 1.67 eV higher. A further site was relaxed only with that potential, which puts Te1 higher, though it can misrank them.", "The remaining notes are on the crystal's structure and ground state.", "Without a U, the gap in r²SCAN of a compound with moments on an open d shell can be several times too narrow."]}, "run_times": {"this_property": ["The learned potential PET-OMat, relaxations of a supercell with a vacancy (131 atoms, 2 defect positions): 5.5 min on 16 vCPUs (AMD EPYC).", "r²SCAN relaxation in a fixed cell, with its SCF unconverged (131 atoms, 4 k-points, spin-polarised): 26 min on 16 vCPUs (AMD EPYC).", "r²SCAN relaxation in a fixed cell (131 atoms, 4 k-points, spin-polarised, 9 steps): 2.4 h on 32 vCPUs (Intel Xeon).", "r²SCAN relaxation in a fixed cell (131 atoms, 4 k-points, spin-polarised, 15 steps): 54 min on 16 vCPUs (AMD EPYC).", "r²SCAN relaxation in a fixed cell, 8 runs (4 k-points, spin-polarised): from 2.6 min (132 atoms, 6 steps) to 6.0 min (131 atoms, 11 steps) on 16 vCPUs (AMD EPYC), summing to 39 min.", "r²SCAN single point, 6 runs (spin-polarised): from 17 s (44 atoms, 24 k-points) to 3.1 min (131 atoms, 4 k-points) on 16 vCPUs (AMD EPYC), summing to 12 min.", "r²SCAN single point (44 atoms, 12 k-points, spin-polarised): 16 s on 16 vCPUs (AMD EPYC).", "r²SCAN single point, with its SCF unconverged (131 atoms, 4 k-points, spin-polarised): 20 min on 16 vCPUs (AMD EPYC).", "r²SCAN single point (131 atoms, 4 k-points, spin-polarised): 40 min on 32 vCPUs (Intel Xeon).", "Together these used 138 vCPU-hours.", "Its runs, timed or not, include those on the perfect crystal, but not any shared ones behind its element's energy."]}}